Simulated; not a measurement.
{"formula": "Ba3Si2As4", "space_group": "C2/c", "property": "Seebeck coefficient against doping and temperature", "of": {"carriers": "electrons"}, "method": {"name": "Boltzmann equation at a constant relaxation time, on r²SCAN's bands with spin–orbit coupling and without rVV10", "program": "The DFT code and BoltzTraP2 26.3.1", "known_error": "In our only tests with gaps over 1 eV in r²SCAN, on three oxides and TiCoSb, whose gaps reach 2.2 eV, it fell short of all 14 measured coefficients, typically by a third. Our checks add no k-points between the lines that a note describes, so a value can occasionally be off by several times what they show, above all where many bands cross near an edge, as in a supercell."}, "notes": ["Each mass is that of one parabolic band with as many electrons and the same conductivity or Seebeck coefficient. Those are of the electrons alone, and count the undoped crystal's own among them.", "The values without an axis are for grains of all orientations side by side. In so low a symmetry the axes are the conductivity's principal ones, which are found anew at each doping and temperature.", "While one sign of carrier conducts, the coefficient depends on how the relaxation time changes with energy, and not on its length. The second set of values has scattering in proportion to the density of states, which in doped crystals missed measurements by more, nearly always falling short, and sometimes had the wrong sign.", "Doping only moves the Fermi level in the static crystal's bands, which is crude at 10²¹ per cm³. Phonon drag and polarons are left out, and whether the crystal can be so doped or so heated isn't calculated."], "caution": "Some of these results are doubtful; see the notes after them.", "structure": {"cell": {"a": 9.566, "b": 17.481, "c": 7.718, "beta": 122.58}, "sites": [["Ba", "4e", 0, 0.0565, 0.25], ["Ba", "4e", 0, 0.5659, 0.25], ["Ba", "4e", 0, 0.8097, 0.25], ["Si", "8f", 0.148, 0.3186, 0.3435], ["As", "8f", 0.2394, 0.4276, 0.2545], ["As", "8f", 0.2455, 0.198, 0.2945]], "relaxed_in": "r²SCAN+rVV10", "starting_structure": "a measured one from the Crystallography Open Database"}, "values": {"net_doping_per_cm3": [1e+18, 1e+19, 1e+20, 1e+21], "seebeck_coefficient_microvolt_per_K": {"300 K": [-424, -232, -90, -35], "600 K": [-538, -343, -176, -62], "900 K": [-568, -417, -234, -85]}, "seebeck_coefficient_with_scattering_by_density_of_states_microvolt_per_K": {"300 K": [-373, -184, -36, -16], "600 K": [-458, -263, -85, -26], "900 K": [-503, -321, -136, -39]}, "seebeck_coefficient_by_axis_microvolt_per_K": {"best conducting": {"300 K": [-425, -234, -89, -41], "600 K": [-533, -338, -166, -70], "900 K": [-571, -403, -218, -93]}, "second": {"300 K": [-423, -231, -87, -22], "600 K": [-534, -339, -173, -45], "900 K": [-572, -416, -236, -68]}, "third": {"300 K": [-421, -231, -117, -50], "600 K": [-593, -400, -241, -81], "900 K": [-536, -480, -291, -102]}}, "conductivity_over_relaxation_time_1e18_per_ohm_m_s": {"300 K": [0.065, 0.65, 6.1, 43], "600 K": [0.06, 0.6, 5.7, 40], "900 K": [0.063, 0.53, 5.0, 37]}, "conductivity_over_relaxation_time_by_axis_1e18_per_ohm_m_s": {"best conducting": {"300 K": [0.098, 0.98, 9.4, 57], "600 K": [0.09, 0.89, 8.3, 53], "900 K": [0.088, 0.75, 7.0, 50]}, "second": {"300 K": [0.085, 0.84, 7.8, 52], "600 K": [0.077, 0.76, 7.1, 48], "900 K": [0.078, 0.67, 6.3, 43]}, "third": {"300 K": [0.013, 0.13, 1.2, 21], "600 K": [0.014, 0.14, 1.6, 20], "900 K": [0.021, 0.17, 1.8, 19]}}, "undoped_seebeck_coefficient_microvolt_per_K": {"600 K": -606, "900 K": -456}, "undoped_seebeck_coefficient_with_scattering_by_density_of_states_microvolt_per_K": {"600 K": -853, "900 K": -572}, "undoped_seebeck_coefficient_by_axis_microvolt_per_K": {"best conducting": {"600 K": -764, "900 K": -552}, "second": {"600 K": -636, "900 K": -489}, "third": {"600 K": 47, "900 K": -95}}, "undoped_conductivity_over_relaxation_time_1e18_per_ohm_m_s": {"600 K": 0.00054, "900 K": 0.026}, "undoped_conductivity_over_relaxation_time_by_axis_1e18_per_ohm_m_s": {"best conducting": {"600 K": 0.00073, "900 K": 0.034}, "second": {"600 K": 0.00067, "900 K": 0.032}, "third": {"600 K": 0.00021, "900 K": 0.012}}, "undoped_carriers_of_each_sign_per_cm3": {"600 K": 7400000000000000.0, "900 K": 4.1e+17}, "fermi_level_above_the_conduction_band_bottom_eV": {"300 K": [-0.06, 0.01, 0.12, 0.35], "600 K": [-0.18, -0.06, 0.09, 0.34], "900 K": [-0.33, -0.16, 0.04, 0.33]}, "conductivity_mass_in_electron_masses": {"300 K": [0.43, 0.43, 0.46, 0.65], "600 K": [0.47, 0.47, 0.5, 0.7], "900 K": [0.53, 0.53, 0.56, 0.76]}, "seebeck_mass_in_electron_masses": {"300 K": [0.58, 0.59, 0.68, 1.2], "600 K": [0.71, 0.72, 0.83, 1.1], "900 K": [0.85, 0.86, 0.92, 0.99]}, "highest_power_factor_over_relaxation_time_1e10_W_per_m_K2_s": {"300 K": 8.5, "600 K": 23, "900 K": 36}, "doping_at_that_power_factor_per_cm3": {"300 K": 4e+20, "600 K": 4e+20, "900 K": 4e+20}, "seebeck_coefficient_at_that_power_factor_microvolt_per_K": {"300 K": -61, "600 K": -109, "900 K": -145}, "with_a_coefficient_of_at_least_100_microvolt_per_K": {"highest_power_factor_over_relaxation_time_1e10_W_per_m_K2_s": {"300 K": 4.7}, "doping_at_that_power_factor_per_cm3": {"300 K": 7e+19}, "seebeck_coefficient_at_that_power_factor_microvolt_per_K": {"300 K": -102}}, "gap_of_these_bands_eV": 1.01}, "ground_state": {"method": "r²SCAN+rVV10", "program": "dft", "energy_above_hull_meV_per_atom": 0, "magnetic_order": "none"}, "notes_on_the_results": {"notes": ["The undoped crystal's own electrons and holes change the coefficient by 10 μV/K or more up to 10¹⁸ per cm³ at 900 K, and the second set's often at heavier doping and lower temperature too. Those values hang on the gap, and on giving electrons and holes the same relaxation time. r²SCAN usually makes a gap too narrow. HSE06 gives these bands a gap of 1.32 eV.", "The bands have a gap of 1.01 eV, against a gap of 1.02 eV without spin–orbit coupling.", "Within 0.3 eV of their bottom, the conduction bands have minima at Γ (one valley) and at a point near k = (0.12, 0.98, −0.52) (2 valleys, 0.18 eV higher). Here k is in the reciprocal axes of the conventional cell. Valleys with a barrier of under 15 meV between them count as one. Where two bands cross, the interpolation can make the crossing look like a valley.", "The sums count the calculated bands' states within 1.2 eV of the band edges, with BoltzTraP2's limit on the Fermi function's argument (fd._FD_XMAX) set to 60. For the second set, our script finds the mean squared velocity at each energy in bins of 0.005 meV, on up to eight randomly shifted k-meshes.", "BoltzTraP2 interpolated the bands from 652 k-points that symmetry leaves distinct, and misses further points near the edges by about 2 meV. The crystal's lattice planes lie up to 8.7 Å apart, so each k-point near a band edge was put on a line of 16 across the zone, at right angles to those planes. As a check, the sums were repeated with lines of half as many, and with a Fourier series that is smoother from one line to the next, each time with other random shifts. That changes the given tables of Seebeck coefficients and conductivities by 3% or less, with a coefficient's size taken as at least 86 μV/K and at most 500.", "The undoped values hang on the gap, and the coefficient above all on the assumption that electrons and holes have the same relaxation time. At 600 K they hold only for a perfect crystal, since a real one's defects can outnumber so few carriers. At 300 K so few carriers cross the gap that they aren't given.", "The highest power factor is sought among the dopings of 10¹⁷ to 10²¹ per cm³ that give the coefficient the carriers' own sign, and leave the Fermi level within 0.5 eV of the gap. At 300 K its coefficient is under 100 μV/K in size, so the carriers' own conduction of heat would leave a poor thermoelectric.", "The remaining notes are on the crystal's structure and ground state.", "At its size, the gap in r²SCAN+rVV10 is typically 20 to 40% too narrow, by our tests, and can be under half the real one."]}, "run_times": {"this_property": ["r²SCAN single point (18 atoms, 3×3×3 k-mesh): 14 s on 4 vCPUs (AMD EPYC).", "r²SCAN single point (18 atoms, 80 k-points): 10 s on 16 vCPUs (AMD EPYC).", "r²SCAN single point with band energies, 4 runs (18 atoms, 3×3×3 k-mesh): from 8 s (bands at 15 k-points) to 19 s (bands at 71 k-points) on 16 vCPUs (AMD EPYC), summing to 46 s.", "r²SCAN+SOC single point with band energies (18 atoms, 3×3×3 k-mesh, bands at 27 k-points): 2.1 min on 4 vCPUs (Intel Xeon Platinum 8488C).", "r²SCAN+SOC single point with band energies, 4 runs (18 atoms, 3×3×3 k-mesh): from 2.2 min (bands at 98 k-points) to 8.9 min (bands at 164 k-points) on 16 vCPUs, summing to 20 min.", "BoltzTraP2, band interpolation and Boltzmann transport, 3 runs (18 atoms, 16 bands): from 11 s (508 irreducible k-points) to 20 s (652 irreducible k-points) on 4 vCPUs (AMD EPYC), summing to 50 s.", "BoltzTraP2, band interpolation and search for valleys (18 atoms, 16 bands, 253 irreducible k-points): 4 s on 4 vCPUs (AMD EPYC).", "Together these used 5.9 vCPU-hours."]}}